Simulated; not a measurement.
{"formula": "Rb2SrGeCl6", "space_group": "P2_1/c", "property": "effective masses", "method": {"name": "r²SCAN+rVV10 without spin–orbit coupling or phonons, as the bare bands' conductivity masses, averaged over each edge's carriers at 300 K", "program": "The DFT code and BoltzTraP2 26.3.1", "known_error": "In our tests against HSE06 with spin–orbit coupling, r²SCAN's mean masses were 8% off for the electrons of 12 semiconductors and 13% off for the holes of nine, which were mostly too light."}, "notes": ["A carrier's mass is the harmonic mean over directions.", "The distance to the next band is the least at one k-point, among the states within 0.1 eV of the edge.", "Spin–orbit coupling splits a degenerate valence top, and can make the holes' density-of-states mass lighter.", "Coordinates of k are in the reciprocal axes of the conventional cell.", "The remaining notes are on the crystal's structure and ground state.", "The gap of a halide in r²SCAN+rVV10 is typically 25 to 35% too narrow, by our tests."], "structure": {"cell": {"a": 7.348, "b": 7.714, "c": 12.904, "beta": 124.21}, "sites": [["Rb", "4e", 0.2731, 0.0687, 0.7512], ["Sr", "2a", 0, 0, 0], ["Ge", "2d", 0.5, 0, 0.5], ["Cl", "4e", 0.173, 0.0176, 0.2598], ["Cl", "4e", 0.247, 0.6902, 0.0434], ["Cl", "4e", 0.3601, 0.208, 0.0451]], "relaxed_in": "r²SCAN+rVV10", "starting_structure": "a calculated one from the Alexandria database"}, "values": {"electron_mass_mₑ": 1.1, "electron_masses_by_direction_mₑ": {"along b": 0.7, "at 7° from a": 1.1, "at 7° from the normal to the ab plane": 2.7}, "electron_density_of_states_mass_mₑ": 1.3, "effective_density_of_conduction_states_at_300_K_per_cm3": 3.6e+19, "conduction_bottom_at": "zone-boundary point k = (0.5, 0, 0)", "distance_to_the_next_conduction_band_eV": 0.0, "hole_mass_mₑ": 1.7, "hole_masses_by_direction_mₑ": {"at 11° from the normal to the ab plane": 1.5, "at 11° from a": 1.7, "along b": 1.8}, "hole_density_of_states_mass_mₑ": 2.4, "effective_density_of_valence_states_at_300_K_per_cm3": 9.5e+19, "valence_top_at": "zone-boundary point k = (0, 0.5, 0.5)", "distance_to_the_next_valence_band_eV": 0.0}, "ground_state": {"method": "r²SCAN+rVV10", "program": "dft", "energy_above_hull_meV_per_atom": 56, "magnetic_order": "none"}, "notes_on_the_results": {"notes": ["Two bands meet at the valence top, to within 5 meV."]}, "run_times": {"this_property": ["r²SCAN+rVV10 single point with band energies, 6 runs (20 atoms, 18 k-points): from 12 s (bands at 9 k-points) to 55 s (bands at 320 k-points) on 16 vCPUs (Intel Xeon), summing to 3.4 min.", "BoltzTraP2, band interpolation and Boltzmann transport (20 atoms, 8 bands, 493 irreducible k-points): 15 s on 4 vCPUs (AMD EPYC).", "Together these used 55 vCPU-minutes."]}}